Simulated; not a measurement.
{"formula": "Sn0.111Hf0.889Se2", "space_group": "P-3m1", "property": "random alloy", "of": {"alloy": "Sn1-xHfxSe2", "x": 0.889}, "method": {"name": "r²SCAN+rVV10 on a special quasirandom cell of 81 atoms, at 0 K and without the entropy of mixing; the gap is HSE06's without spin–orbit coupling, self-consistent on one k-point, plus what a dense mesh adds in the end members, and with degenerate band edges averaged", "program": "The DFT code, and icet 4.0 for the arrangement"}, "notes": ["In our tests two codes' mixing energies differed by up to 1.3 meV per atom, which here would be 0.04 eV in the interaction parameter.", "The cell holds only 3 Sn atoms, so it is a rough stand-in for a random alloy.", "The distances are means over each shared site's 6 nearest atoms.", "The formation energy is relative to hcp Hf, grey Sn and trigonal Se.", "Our list of phases has no other structure of this formula, so none was compared."], "values": {"band_gap_eV": 0.96, "band_gap_with_spin_orbit_eV": 0.81, "gap_type": null, "bowing_at_this_x_eV": null, "end_members_gaps_in_this_structure_eV": {"SnSe2": 1.3, "HfSe2": 1.16}, "mixing_energy_meV_per_atom": 16.6, "interaction_parameter_eV_per_shared_site": 0.505, "formation_energy_eV_per_atom": -1.406, "density_g_per_cm3": 7.17, "volume_Å3_per_atom": 25.48, "volume_above_vegards_law_percent": 0.5, "mean_nearest_neighbour_distances_Å": {"Sn–Se": 2.71, "Hf–Se": 2.67}}, "structure": {"cell": {"a": 3.765, "c": 6.227}, "sites": [[{"Sn": 0.111, "Hf": 0.889}, "1a", 0, 0, 0], ["Se", "2d", "1/3", "2/3", 0.2506]], "relaxed_in": "r²SCAN+rVV10", "starting_structure": "one between the relaxed SnSe2 and HfSe2, both begun in the structure of SnSe2, which is a measured one from the Crystallography Open Database"}, "ground_state": {"method": "r²SCAN+rVV10", "program": "dft", "energy_above_hull_meV_per_atom": 17}, "notes_on_the_results": {"notes": ["The conduction bottom has only 10% of its weight at L, unlike an end member's, so the gap counts as neither direct nor indirect. It may be narrower in a larger cell.", "The gap with spin–orbit coupling is HSE06's, less the 0.15 eV that the coupling takes from r²SCAN+rVV10's gap in this cell.", "The bowing has no value, since a band edge is unlike the end members'. Taken as they stand, the gaps would give 2.41 eV.", "That figure is of the gap from Γ to L, which is 1.54 eV in SnSe2 and 1.16 in HfSe2.", "The structure is the supercell's average, in SnSe2's symmetry, and the atoms lie up to 0.09 Å from its sites. A learned potential took the relaxation's first steps, and DFT finished it."], "on_the_method": {"known_error": "In our tests on 27 semiconductors to which it gave under 1 eV, HSE06 missed the measured gap by 0.2 eV on average."}}, "run_times": {"this_property": ["r²SCAN+rVV10 single point, 8 runs (3 atoms): from 3 s (196 k-points) to 8 s (216 k-points) on 4 vCPUs, summing to 47 s.", "r²SCAN+rVV10 relaxation, 6 runs (3 atoms): from 6 s (144 k-points, 6 steps) to 11 s (288 k-points, 7 steps) on 4 vCPUs, summing to 47 s.", "r²SCAN+rVV10 relaxation (81 atoms, 2×2×2 k-mesh, 6 steps): 3.3 min on 16 vCPUs (AMD EPYC).", "r²SCAN+rVV10 single point with band energies, 8 runs (3 atoms): from 4 s (320 k-points, bands at 36 k-points) to 10 s (320 k-points, bands at 207 k-points) on 4 vCPUs, summing to 46 s.", "r²SCAN+rVV10 single point with band energies (81 atoms, 1 k-point, bands at 14 k-points): 2.1 min on 16 vCPUs (AMD EPYC).", "r²SCAN+rVV10+SOC single point with band energies, 3 runs (3 atoms): from 6 s (196 k-points, bands at 13 k-points) to 9 s (27 k-points, bands at 6 k-points) on 4 vCPUs, summing to 23 s.", "r²SCAN+rVV10+SOC single point with band energies (81 atoms, 1 k-point, bands at 2 k-points): 3.0 min on 16 vCPUs (AMD EPYC).", "The learned potential PET-MAD, first guess at the structure, which DFT may not use (3 atoms): 12 s on 4 vCPUs (AMD EPYC).", "The learned potential PET-MAD, relaxations of the shaken end members, with the choice of their supercell (81 atoms): 80 s on 4 vCPUs (AMD EPYC).", "HSE06 single point with band energies, 4 runs (3 atoms, bands at 6 k-points): from 11 s (27 k-points) to 14 s (240 k-points) on 16 vCPUs (AMD EPYC), summing to 49 s.", "icet and the learned potential PET-MAD, search for a special quasirandom structure, and its relaxation to start DFT from (81 atoms): 93 s on 4 vCPUs (AMD EPYC).", "HSE06 single point with unfolded bands (81 atoms, 1 k-point, bands at 6 k-points): 69 min on 32 vCPUs (AMD EPYC).", "Together these used 40 vCPU-hours.", "Of these, the runs added for a random alloy's supercell (methods run: r²SCAN+rVV10, a learned potential, HSE06, r²SCAN+rVV10+SOC) used 40 vCPU-hours.", "A calculation may also rest on runs that weren't added for it.", "Its runs, timed or not, include those on its pure end members."]}}